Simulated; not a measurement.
{"formula": "Pd2Au3In2", "space_group": "C2/m", "property": "plasma frequency and Fermi velocity", "method": {"name": "r²SCAN", "program": "The DFT code and BoltzTraP2 26.3.1", "known_error": "In our tests on 28 metals, its plasma frequencies missed the measured ones by 13% in the median and were mostly too high, most of all in the magnets Fe and FeSn, at 1.7 and 2.6 times the measured."}, "notes": ["BoltzTraP2 interpolated the bands from 1234 irreducible k-points. The sums over the Fermi surface are at 300 K, without spin–orbit coupling. The plasma frequency is Drude's, unscreened. All electrons are taken to have one mean free path λ, which isn't calculated. Correlations that make electrons heavier are left out."], "values": {"plasma_frequency_eV": 7.03, "rms_fermi_velocity_1e5_m_per_s": 10.7, "resistivity_times_mean_free_path_1e-16_ohm_m2": 10.9, "lowest_plasma_frequency_eV": 6.37, "highest_plasma_frequency_eV": 7.94, "resistivity_times_mean_free_path_along_best_axis_1e-16_ohm_m2": 8.7, "resistivity_times_mean_free_path_along_worst_axis_1e-16_ohm_m2": 13.4}, "structure": {"cell": {"a": 9.021, "b": 4.144, "c": 6.71, "beta": 100.28}, "sites": [["Pd", "4i", 0.4161, 0, 0.2596], ["Au", "2a", 0, 0, 0], ["Au", "4i", 0.1355, 0, 0.4339], ["In", "4i", 0.2915, 0, 0.8335]], "relaxed_in": "r²SCAN", "starting_structure": "a calculated one from the Alexandria database"}, "ground_state": {"method": "r²SCAN", "program": "dft", "energy_above_hull_meV_per_atom": 38, "magnetic_order": "none"}, "notes_on_the_results": {"notes": ["The plasma frequency is 7.94 eV at 11° from the normal to the bc plane, 6.69 along b and 6.37 at 11° from c, with a root mean square of 7.03. On their own k-mesh, these sums have 0.29 states per eV and atom at the Fermi level.", "The resistivity times λ is 8.70 × 10⁻¹⁶ Ω m² at 11° from the normal to the bc plane, 11.8 along b and 13.4 at 11° from c, with a harmonic mean of 10.9.", "The remaining notes are on the crystal's structure and ground state.", "Another structure of this formula, one from Alexandria in space group C2/m too but with its atoms arranged differently, lies 21 meV per atom below the crystal."]}, "run_times": {"this_property": ["r²SCAN single point with band energies, 5 runs (7 atoms, 400 k-points): from 9 s (bands at 162 k-points) to 22 s (bands at 320 k-points) on 16 vCPUs (Intel Xeon), summing to 84 s.", "BoltzTraP2, band interpolation and Boltzmann transport, 3 runs (7 atoms, 5 bands): from 10 s (162 irreducible k-points) to 14 s (1,234 irreducible k-points) on 4 vCPUs (AMD EPYC), summing to 36 s.", "Together these used 25 vCPU-minutes."]}}